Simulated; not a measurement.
{"formula": "Tm2S3", "space_group": "R-3c", "property": "electronic permittivity and Born charges", "method": {"name": "HSE06 perturbation theory, with the ions held, on the structure from r²SCAN", "program": "our DFT code", "known_error": "In our tests of HSE06 on 19 crystals without moments, the electronic permittivity was typically 2% from the measured one, and at worst 35% too low, but no tested crystal had 4f in the core."}, "notes": ["The indices and the reflectance, at normal incidence, hold well below the gap and above the vibrations, and the polarisability is by Clausius and Mossotti's relation. A single permittivity is a mean over directions, and the single index and the reflectance follow from the mean electronic permittivity. The principal indices are listed lowest first, and the birefringence is their spread.", "Tensors have x along a and y in the plane of a and b, and a Born tensor is that of the atom at its site's listed position, with a row for each direction of the field.", "The structure's stability wasn't tested in HSE06.", "The remaining notes are on the crystal's structure and ground state.", "A real form can lie above another if it is made at high pressure or temperature. DFT can also misrank two forms, as r²SCAN puts rutile above anatase, and hcp Co above bcc.", "Tm is calculated as trivalent, with its 4f electrons held in the core, so their moment and levels are left out. Its PAW file is pslibrary's, regenerated with an added f projector that was set by agreement with VASP.", "The gap in r²SCAN is usually too narrow, but the 4f levels that are left out, above all Pr's and Tb's, can really lie inside a wide gap, and make the real one narrower still."], "caution": "The crystal's structure or ground state is in some doubt; see the notes after the results.", "values": {"electronic_permittivity": 5.37, "refractive_index": 2.32, "principal_refractive_indices": [2.311, 2.322, 2.322], "birefringence": 0.011, "reflectance_below_the_gap": 0.158, "electronic_polarisability_Å3_per_formula_unit": 17.1, "electronic_permittivity_tensor": [[5.39, 0, 0], [0, 5.39, 0], [0, 0, 5.34]], "born_charges_e": [{"site": "Tm", "mean": 3.88, "tensor": [[3.93, 0.2, 0], [-0.2, 3.93, 0], [0, 0, 3.77]]}, {"site": "S", "mean": -2.59, "tensor": [[-2.85, 0, 0], [0, -2.39, 0.8], [0, 0.98, -2.52]]}]}, "structure": {"cell": {"a": 6.762, "c": 18.261}, "sites": [["Tm", "12c", 0, 0, 0.1506], ["S", "18e", 0.3031, 0, 0.25]], "relaxed_in": "r²SCAN", "starting_structure": "a measured one from the Crystallography Open Database"}, "ground_state": {"method": "r²SCAN", "program": "our DFT code", "energy_above_hull_meV_per_atom": 14, "magnetic_order_without_4f_moments": "none"}, "notes_on_the_results": {"notes": ["The field's k-mesh was a little too coarse. So the response is corrected by two thirds of the change that r²SCAN shows from that mesh to a converged one, since HSE06's electronic permittivity changed by about that share in our tests. Uncorrected, its mean is 5.34.", "The remaining notes are on the crystal's structure and ground state.", "The crystal lies 14 meV per atom above another structure of this formula, a measured one (COD 1537163) in space group Ia-3."]}, "run_times": {"this_property": ["Our DFT code, HSE06 single point (10 atoms, 16 k-points): 16 s on 16 vCPUs (AMD EPYC).", "Our DFT code, HSE06 DFPT permittivity and Born charges with their ground state, 2 runs (10 atoms): 1.8 min (16 k-points) and 5.6 min (50 k-points) on 16 vCPUs (AMD EPYC).", "Our DFT code, r²SCAN DFPT permittivity and Born charges with their ground state, 2 runs (10 atoms, 50 k-points): 28 s and 42 s (72-point k-mesh for the field's response in a reduced basis) on 16 vCPUs.", "Together these used 2.4 vCPU-hours."]}}